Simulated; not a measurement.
{"material": "La on ZnO(0001)", "family": "contacts to zinc oxide and gallium oxide", "design": {"semiconductor": "ZnO", "face": "(0001)", "contact": "La"}, "method": "Our DFT code. The contact is strained by up to 7% to fit the semiconductor's face, in up to eight orientations. For each, the learned potential PET-MAD searches where the two crystals end and how their outer atoms lie. Cells are ranked by its interface energy plus its energy for straining 1 nm of the contact. The lowest four, of those within 0.4 J/m² of the lowest, are relaxed in r²SCAN with PAW at 480 eV. Each alternates semiconductor and contact, with no vacuum and two interfaces, which are searched separately. Unless the face is polar, its barrier is the mean of the two. The electrostatic potential in the semiconductor's middle places the bulk's HSE06 band edges against r²SCAN's Fermi level, and the result is the mean over the cells. A cell's k-mesh is shifted to leave out the zone's centre and its other high-symmetry points, so that r²SCAN's narrow gap holds the Fermi level back less. VASP supplied the edges' small steps from the k-mesh to the true extrema, and the valence edge's rise by spin–orbit coupling.", "check_against_measurements": {"summary": "This method failed its comparison with measurements on such contacts. Against published electron barriers of 28 contacts on ZnO and β-Ga₂O₃, it was 0.57 eV off (root mean square), and 0.28 eV too low on average. The difference between two contacts was 0.75 eV off, which is worse than the 0.25 eV of predicting none, as it makes barriers vary with the metal far more than measured ones do. Compounds and interface energies are unchecked. That comparison came before the search was made to favour stoichiometric faces, and a rerun of most of its cases was still worse than predicting none. The calculated gaps of ZnO and β-Ga₂O₃ are only 2.50 and 4.19 eV, against a measured 3.35 (as quoted in Allen's thesis, University of Canterbury, 2008) and 4.88 (as quoted by Mock et al., Physical Review B 96, 245205, 2017), so hole barriers are probably too low. So these values are this method's, and aren't known to be a real contact's.", "properties": {}}, "no_result": "1 of its 1 cells gave no result, as their electrons didn't reach self-consistency, their distances or energies were impossible, or their runs were lost.", "notes_on_the_results": {"known_limit": "This design's search didn't favour stoichiometric faces."}, "run_times": ["structure search with the learned potential PET-MAD (86 atoms): 430 s on 16 vCPUs (AMD EPYC).", "r²SCAN relaxation in our DFT code (86 atoms): 52 s on 16 vCPUs (AMD EPYC).", "r²SCAN single point in our DFT code (86 atoms): 238 s on 16 vCPUs (AMD EPYC)."]}